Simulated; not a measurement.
{"formula": "K5AuP2", "space_group": "P6_3/mmc", "property": "point defect", "of": {"defect": "Au vacancy"}, "method": {"name": "r²SCAN+rVV10 supercell at one k-point, searched from several starting structures in PBEsol, corrected for its size, and set against HSE06's band edges", "program": "VASP 6.6.1, with our DFT code for the band edges and the permittivity, and pydefect 0.10.1 for the correction", "known_error": "This sort of defect wasn't checked systematically, but donors' levels deeper than 0.1 eV were 0.4 eV from measured ones on average, and anion vacancies' 0.6 eV, and localised holes were up to 0.8 eV too deep; formation energies were 0.5 eV off for Schottky and Frenkel pairs, nearly all in halides, and a like calculation of neutral oxygen vacancies was 0.8 eV off."}, "notes": ["Charges from +3 to −1 were calculated, in a supercell of 48 atoms whose images lie 9.7 Å apart. There, at one mean-value k-point, away from Γ, VASP relaxed 14 defect structures with PBEsol, and then, with r²SCAN+rVV10, the best at each charge that the defect held. A relaxation stops, often at its first step in the second functional, once it is predicted to gain under 4 meV more in the first or 8 meV in the second, and that gain is counted. One that runs out of steps may have up to 50 meV left. The size correction (after Kumagai and Oba) uses a static permittivity of 7.5 to 19.8 by axis."], "caution": "Some of these results are doubtful; see the notes after them.", "structure": {"cell": {"a": 5.597, "c": 18.645}, "sites": [["K", "2c", "1/3", "2/3", 0.25], ["K", "4e", 0, 0, 0.1466], ["K", "4f", "1/3", "2/3", 0.049], ["Au", "2d", "1/3", "2/3", 0.75], ["P", "4f", "1/3", "2/3", 0.6221]], "relaxed_in": "r²SCAN+rVV10", "starting_structure": "a measured one from the Crystallography Open Database"}, "values": {"host_band_gap_eV": 1.23, "stable_charges": [1, 0, -1], "transition_levels": [{"charges": "+1/0", "above_valence_band_eV": null, "below_conduction_band_eV": null}, {"charges": "0/-1", "above_valence_band_eV": 0.63, "below_conduction_band_eV": 0.59, "kind": "hole localised at the defect"}], "formation_energy_with_fermi_level_at_valence_band_top_eV": {"+3": 1.03, "+2": 0.67, "+1": 0.65, "0": 0.9, "-1": 1.53}, "formation_energy_with_fermi_level_in_mid_gap_eV": 0.9, "growth_for_these_energies": {"favours_the_defect": "most", "chemical_potentials_from_elements_at_0_K_eV": {"Au": -1.15}, "in_equilibrium_with": ["solid K₃P from the Materials Project", "solid K₅P₄ (structure by analogy)"]}, "opposite_growth": {"chemical_potentials_from_elements_at_0_K_eV": {"Au": -0.71}, "in_equilibrium_with": ["elemental K", "solid K₂AuP from the Materials Project"], "adds_to_formation_energy_eV": 0.44}, "unpaired_electrons": {"+1": null, "0": 1, "-1": 0}}, "ground_state": {"method": "r²SCAN+rVV10", "program": "our DFT code", "energy_above_hull_meV_per_atom": 0, "magnetic_order": "none"}, "notes_on_the_results": {"notes": ["Aligned by the mean electrostatic potential, HSE06's valence-band top lies 0.28 eV below r²SCAN+rVV10's, and its conduction-band bottom 0.13 eV above r²SCAN+rVV10's, whose gap is 0.83 eV with the supercell's settings. These values leave out spin–orbit coupling, which hardly changes the ground state's gap. Unless it is said below, a deep level stays put while those edges move, so its depth changes by that edge's shift.", "The level (+1/0) isn't settled, since if the localised hole comes out too deep, it comes out too near the valence band. The crossing (+1/−1) doesn't depend on that, and lies 0.44 eV above the valence-band top. At the level (0/−1) the hole is localised on a pair of P that were 4.73 Å apart. Its energy is taken from the orbital that it empties, in the distorted cell with that orbital filled, since r²SCAN would spread it out, and moves with the valence-band top from r²SCAN to HSE06. In our tests holes that spread this far over their neighbours came out 0.2 to 0.3 eV too deep in a cell of the usual size.", "At a charge of −1, its 2 nearest P (at first 2.38 Å away) move by under 0.05 Å on average. At a charge of +1, one P atom nearby moves 1.2 Å towards the site, and then has 1 P at 2.39 Å, while one other P atom moves 1.2 Å towards the site. At a charge of 0 the defect has the localised hole. It is shared by two P, which close from 4.73 to 4.43 Å and hold 28% of its orbital each.", "The following capture's numbers are only for information, and aren't settled, since the carrier is loosely trapped, and in GaN such a one's emission came out 0.8 eV too low. At a charge of 0 the defect can capture an electron from the conduction-band bottom, which frees 0.59 eV. The atoms then move, by 2.4 amu^½ Å in mass-weighted distance, and give 0.20 eV to phonons, so the emission peaks at 0.40 eV. Of that relaxation, 0.10 eV is the correction for the cell's size, mostly for the ions' polarisation beyond it. The motion and its forces are only those within the cell. By the forces that set off that motion, the phonons' mean energy is 19 meV, and so the Huang–Rhys factor is 10. That makes the band 0.14 eV wide at half its height in the cold, and 0.24 eV at 300 K. The two states' parabolas cross 0.20 eV up, which is the classical barrier to capture without light. Any error in HSE06's gap passes into these energies.", "The spin isn't settled, since with two unpaired electrons the charge of +1 lies only about 0.06 eV higher than with none.", "Whether the perfect crystal traps a hole as deeply isn't known.", "These numbers aren't settled, and are only for information. Counted from the valence-band top, the runs put the level (+1/0) at 0.25 eV.", "The charge 0 is stable by only 0.19 eV, which is within this method's error, so it may not be stable at all. Each charge's spin was chosen at a k-point that splits degenerate levels, and in PBEsol unless another came close there, so a higher one may be the true one. Only the nearest neighbours are listed, so longer bonds may be left out.", "The remaining notes are on the crystal's structure and ground state.", "At its size, the gap in r²SCAN+rVV10 is typically 20 to 40% too narrow, by our tests, and can be under half the real one."]}, "run_times": {"this_property": ["Our DFT code, r²SCAN single point, 2 runs (16 atoms): 14 s (32 k-points) and 22 s (98 k-points) on 4 vCPUs (AMD EPYC).", "Our DFT code, r²SCAN single point with band energies (16 atoms, 72 k-points, bands at 47 k-points): 10 s on 16 vCPUs (AMD EPYC).", "Our DFT code, r²SCAN single point with band energies (16 atoms, 72 k-points, bands at 8 k-points): 22 s on 4 vCPUs (AMD EPYC).", "Our DFT code, HSE06 single point with band energies (16 atoms, 50 k-points, bands at 1 k-point): 73 s on 32 vCPUs (AMD EPYC).", "Our DFT code, r²SCAN single point with band energies (16 atoms, 54 k-points, bands at 4 k-points): 12 s on 4 vCPUs (AMD EPYC).", "Our DFT code, r²SCAN DFPT Γ-point phonons, permittivity and Born charges with their ground state (16 atoms, 72 k-points, further k-points of its own for the field's response): 91 s on 16 vCPUs (AMD EPYC).", "Our DFT code, r²SCAN DFPT Γ-point phonons with their ground state (16 atoms, 243 k-points): 1.7 min on 16 vCPUs (AMD EPYC).", "pydefect, finite-size charge corrections, 21 runs: 2 to 4 s each on 4 vCPUs, summing to 56 s.", "Its runs, timed or not, include those on the perfect crystal, and any on an element, but not those behind its hull of competing phases."]}}